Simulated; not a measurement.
{"material": "amorphous Co₆₄B₂₆Si₁₀", "nominal_atomic_percent": {"B": 26.0, "Co": 64.0, "Si": 10.0}, "how_its_cells_were_made": "The learned potential PET-OMat-S 1.0 cooled 4 melts of about 100 atoms (starting temperature 2400 to 2800 K) at 67 to 77 K/ps, with its pressure corrected to DFT's, to 45% of their starting temperature, and then to 300 K in a few ps. VASP, in r²SCAN at one k-point, with collinear spin from a ferromagnetic start, then relaxed each glass's atoms and volume at 0 K. So fast a quench leaves more disorder than a real glass has, and the composition may really crystallise or unmix.", "cell": "Number 1 of 4. One cell's values scatter about the glass's.", "atoms_in_the_cell": {"B": 26, "Co": 64, "Si": 10}, "structure": {"method": "A learned potential's quench, relaxed in r²SCAN by VASP.", "cubic_cell_side_angstrom": 9.788, "positions_angstrom": {"B": [[5.71, 5.83, 2.85], [0.81, 3.06, 2.08], [1.6, 4.24, 8.03], [2.14, 7.06, 7.28], [7.59, 2.95, 3.01], [7.07, 1.91, 7.59], [9.38, 9.56, 8.71], [5.5, 4.65, 0.21], [0.01, 1.62, 5.01], [3.17, 9.69, 8.74], [3.17, 3.78, 3.56], [8.36, 5.83, 4.19], [4.56, 4.97, 3.94], [7.23, 8.64, 5.63], [6.07, 7.57, 2.7], [0.98, 9.15, 6.07], [4.61, 4.0, 7.08], [3.06, 2.18, 4.35], [5.78, 2.9, 2.62], [4.63, 7.25, 7.28], [2.11, 6.63, 3.52], [3.31, 0.99, 7.29], [3.46, 7.01, 5.87], [8.26, 3.42, 7.13], [1.04, 2.62, 8.6], [8.36, 1.84, 6.33]], "Co": [[4.32, 0.94, 5.46], [1.26, 0.66, 7.9], [1.86, 1.25, 3.0], [1.57, 7.45, 5.2], [1.89, 1.11, 5.54], [2.96, 9.18, 4.02], [5.47, 5.55, 8.19], [2.97, 1.83, 9.17], [6.23, 2.06, 4.35], [6.76, 6.99, 4.48], [0.76, 5.64, 6.83], [3.19, 5.48, 7.45], [4.38, 4.43, 2.02], [8.52, 3.23, 4.91], [8.2, 8.69, 2.9], [2.44, 7.43, 1.74], [1.27, 6.25, 9.14], [4.96, 9.37, 7.68], [4.43, 3.41, 5.13], [8.72, 2.95, 0.83], [0.87, 1.49, 0.6], [7.39, 9.43, 8.47], [5.15, 5.7, 5.8], [1.2, 3.16, 4.22], [2.77, 0.07, 1.07], [5.01, 0.18, 0.15], [5.05, 2.05, 7.83], [8.96, 7.46, 5.47], [5.15, 6.63, 1.1], [9.08, 7.8, 0.34], [1.84, 4.93, 2.52], [6.9, 3.62, 8.81], [4.2, 7.02, 3.74], [9.11, 4.35, 2.84], [1.45, 3.93, 0.27], [2.79, 5.29, 4.94], [8.68, 0.32, 0.8], [5.04, 8.33, 5.61], [5.15, 2.53, 0.7], [7.7, 6.4, 2.21], [6.42, 3.43, 6.32], [6.68, 4.54, 4.01], [5.93, 9.34, 3.72], [9.27, 4.37, 8.56], [3.52, 7.67, 8.98], [8.91, 1.76, 8.41], [0.44, 5.31, 4.66], [4.36, 1.3, 2.86], [0.5, 8.09, 7.65], [6.8, 7.29, 7.03], [6.86, 4.23, 1.55], [0.3, 9.46, 4.27], [3.87, 3.92, 9.08], [7.91, 5.29, 6.19], [2.83, 2.96, 6.94], [9.27, 1.75, 2.91], [0.45, 2.99, 6.65], [6.86, 1.22, 2.15], [6.72, 8.69, 1.14], [7.34, 5.94, 9.63], [6.54, 0.61, 6.22], [0.16, 7.06, 3.03], [8.93, 9.78, 6.55], [2.84, 8.84, 6.77]], "Si": [[7.95, 0.59, 4.42], [5.9, 7.75, 9.05], [1.44, 8.58, 9.6], [6.94, 1.49, 9.68], [9.5, 5.47, 0.9], [8.76, 6.57, 7.99], [0.7, 9.2, 2.07], [3.1, 5.66, 0.52], [4.39, 8.73, 2.06], [2.93, 2.66, 1.49]]}}, "density": {"method": "The volume that VASP's r²SCAN gave after the learned potential's quench.", "known_error": "Against 31 measured amorphous metals it was 3% high on average, and its root-mean-square error in a change was 9%.", "g_per_cm3": 7.67}}